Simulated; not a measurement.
{"series": "As on Al's site in Al2O3, at each charge, as a scatterer of heat", "what_changes": "the charge", "about": "These values are gathered from the members' own records, and the series may have further members that aren't given here. A pair of members is compared in the methods that have both. The methods disagree on it if two put it in opposite orders, each by more than any stated margin, and it's otherwise too close to tell if one is within that margin. Signs are counted likewise. A percentage is null where the mean size is within the margin. Agreement between methods doesn't show that they're right.", "quantities": [{"quantity": "the thermal resistivity that 1e20 defects per cm³ add at 300 K, in m K/kW", "methods_and_checks": ["Each value is from VASP's force constants in that method, our T-matrix for one defect, and phono3py's Boltzmann equation, with our own sum over the three lowest branches. HSE06 and PBEsol take part of their force constants from r²SCAN, so the three aren't independent. Scattering by free carriers is left out, and for dopants that give them the measured added resistivity is typically four times r²SCAN's. For other impurities r²SCAN's is typically off by a factor of 1.6, either way. Both missed our pass mark of 1.5. Defects nearly always lower the conductivity, so the tally of signs says little here."], "members": [{"member": "a charge of +2", "r²SCAN": 5.33, "HSE06": 5.32, "PBEsol": 5.49}, {"member": "a charge of 0", "r²SCAN": 8.64, "HSE06": 8.97, "PBEsol": 8.42}, {"member": "a charge of −2", "note": "In r²SCAN the guest has moved 0.8 Å off the site of the Al that it replaces, so it isn't a plain substitution.", "r²SCAN": 13.7, "HSE06": 14.6, "PBEsol": 15.4}], "agreement": {"all methods": {"on_each_member's_sign": {"agree": 3, "disagree": 0}, "on_each_pair's_order": {"agree": 3, "disagree": 0}}, "HSE06 against r²SCAN": {"on_each_member's_sign": {"agree": 3, "disagree": 0}, "on_each_pair's_order": {"agree": 3, "disagree": 0}, "mean_difference": 0.407, "mean_absolute_difference_as_percent_of_the_mean_size": 4.5, "mean_absolute_difference_in_changes_between_members_as_percent_of_their_mean_size": 10.9}, "PBEsol against r²SCAN": {"on_each_member's_sign": {"agree": 3, "disagree": 0}, "on_each_pair's_order": {"agree": 3, "disagree": 0}, "mean_difference": 0.547, "mean_absolute_difference_as_percent_of_the_mean_size": 7.5, "mean_absolute_difference_in_changes_between_members_as_percent_of_their_mean_size": 22.9}}}, {"quantity": "the fall in the conductivity, as a mean over directions, at 300 K with 1e20 defects per cm³, in per cent", "methods_and_checks": ["Each value is from VASP's force constants in that method, our T-matrix for one defect, and phono3py's Boltzmann equation, with our own sum over the three lowest branches. HSE06 and PBEsol take part of their force constants from r²SCAN, so the three aren't independent. Scattering by free carriers is left out, and for dopants that give them the measured added resistivity is typically four times r²SCAN's. For other impurities r²SCAN's is typically off by a factor of 1.6, either way. Both missed our pass mark of 1.5. Defects nearly always lower the conductivity, so the tally of signs says little here."], "members": [{"member": "a charge of +2", "r²SCAN": 17.1, "HSE06": 16.3, "PBEsol": 16.5}, {"member": "a charge of 0", "r²SCAN": 25.1, "HSE06": 24.8, "PBEsol": 23.2}, {"member": "a charge of −2", "note": "In r²SCAN the guest has moved 0.8 Å off the site of the Al that it replaces, so it isn't a plain substitution.", "r²SCAN": 34.8, "HSE06": 34.9, "PBEsol": 35.6}], "agreement": {"margin": 1.0, "all methods": {"on_each_member's_sign": {"agree": 3, "disagree": 0}, "on_each_pair's_order": {"agree": 3, "disagree": 0}}, "HSE06 against r²SCAN": {"on_each_member's_sign": {"agree": 3, "disagree": 0}, "on_each_pair's_order": {"agree": 3, "disagree": 0}, "mean_difference": -0.333, "mean_absolute_difference_as_percent_of_the_mean_size": 1.6, "mean_absolute_difference_in_changes_between_members_as_percent_of_their_mean_size": 5.1}, "PBEsol against r²SCAN": {"on_each_member's_sign": {"agree": 3, "disagree": 0}, "on_each_pair's_order": {"agree": 3, "disagree": 0}, "mean_difference": -0.567, "mean_absolute_difference_as_percent_of_the_mean_size": 4.3, "mean_absolute_difference_in_changes_between_members_as_percent_of_their_mean_size": 15.3}}}, {"quantity": "the guest's mean stiffness against being moved alone, as a change in per cent from that of the atom that it replaces", "methods_and_checks": ["Each value is from VASP's force constants in that method, our T-matrix for one defect, and phono3py's Boltzmann equation, with our own sum over the three lowest branches. HSE06 and PBEsol take part of their force constants from r²SCAN, so the three aren't independent. Scattering by free carriers is left out, and for dopants that give them the measured added resistivity is typically four times r²SCAN's. For other impurities r²SCAN's is typically off by a factor of 1.6, either way. Both missed our pass mark of 1.5."], "members": [{"member": "a charge of +2", "r²SCAN": 78.0, "HSE06": 88.0, "PBEsol": 76.0}, {"member": "a charge of 0", "r²SCAN": -19.0, "HSE06": -17.0, "PBEsol": -13.0}, {"member": "a charge of −2", "note": "In r²SCAN the guest has moved 0.8 Å off the site of the Al that it replaces, so it isn't a plain substitution.", "r²SCAN": -12.0, "HSE06": -11.0, "PBEsol": -12.0}], "agreement": {"margin": 2.0, "all methods": {"on_each_member's_sign": {"agree": 3, "disagree": 0}, "on_each_pair's_order": {"agree": 2, "disagree": 0, "too_close_to_tell": 1}}, "HSE06 against r²SCAN": {"on_each_member's_sign": {"agree": 3, "disagree": 0}, "on_each_pair's_order": {"agree": 3, "disagree": 0}, "mean_difference": 4.33, "mean_absolute_difference_as_percent_of_the_mean_size": 11.9, "mean_absolute_difference_in_changes_between_members_as_percent_of_their_mean_size": 9.3}, "PBEsol against r²SCAN": {"on_each_member's_sign": {"agree": 3, "disagree": 0}, "on_each_pair's_order": {"agree": 2, "disagree": 0, "too_close_to_tell": 1}, "mean_difference": 1.33, "mean_absolute_difference_as_percent_of_the_mean_size": 7.3, "mean_absolute_difference_in_changes_between_members_as_percent_of_their_mean_size": 8.2}}}]}